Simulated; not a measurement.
{"formula": "Ag2BO2F", "space_group": "Cmcm", "property": "infrared spectrum", "method": {"name": "r²SCAN, from the harmonic vibrations at Γ and the Born charges", "program": "dft", "known_error": "In our tests of r²SCAN on 200 measured infrared and Raman lines of 41 crystals, half of the frequencies were within 1.6% and nine in ten within 7%, soft ones worst, but no intensity was compared with a measurement."}, "notes": ["By symmetry, the optical modes are 6Ag + 6B1g + 2B2g + 4B3g, seen in Raman spectra alone; 3B1u + 5B2u + 5B3u, seen in infrared spectra alone; and 2Au, seen in neither.", "The lines are at their harmonic, transverse frequencies, and a negative one is imaginary. Stability away from Γ wasn't calculated. Only some are described one by one, mostly the strongest. Intensities are areas, averaged over directions and for a mole of the formula as it's written. A relative one has the largest as 100, and is null where symmetry forbids the line. Brackets give the direction of the field that is absorbed. Only the main shares of the kinetic energy are given. A line with no motion named may still stretch bonds.", "The remaining notes are on the crystal's structure and ground state.", "r²SCAN puts Cu's and Ag's filled d levels too high, so such a compound's gap is typically 0.8 to 1.5 eV too narrow, and can close."], "caution": "Some of these results are doubtful; see the notes after them.", "values": {"infrared_active_lines": 13, "strongest_line_cm-1": 1395, "its_intensity_km_per_mol": 2365, "total_intensity_km_per_mol": 3553, "highest_polar_longitudinal_frequency_cm-1": 1536, "lines": [{"frequency_cm-1": -3, "symmetry": "B1g", "relative_intensity": null, "raman_active": true, "kinetic_energy": "Ag 79%"}, {"frequency_cm-1": 100, "symmetry": "B1u (∥ c)", "relative_intensity": 3, "raman_active": false, "kinetic_energy": "O 71%, F 16%", "motion": "turns BO₂F groups"}, {"frequency_cm-1": 284, "symmetry": "B2u (∥ b)", "relative_intensity": 3, "raman_active": false, "kinetic_energy": "F 38%, Ag 30%, B 16%", "motion": "shifts BO₂F groups"}, {"frequency_cm-1": 366, "symmetry": "B3u (∥ a)", "relative_intensity": 5, "raman_active": false, "kinetic_energy": "O 71%, Ag 23%", "motion": "stretches Ag–O"}, {"frequency_cm-1": 602, "symmetry": "B2u (∥ b)", "relative_intensity": 3, "raman_active": false, "kinetic_energy": "O 81%", "motion": "bends BO₂F groups"}, {"frequency_cm-1": 634, "symmetry": "B1u (∥ c)", "relative_intensity": 4, "raman_active": false, "kinetic_energy": "B 83%", "motion": "bends BO₂F groups"}, {"frequency_cm-1": 1180, "symmetry": "B2u (∥ b)", "relative_intensity": 28, "raman_active": false, "kinetic_energy": "B 62%, O 34%", "motion": "stretches B–O symmetrically"}, {"frequency_cm-1": 1395, "symmetry": "B3u (∥ a)", "relative_intensity": 100, "raman_active": false, "kinetic_energy": "B 73%, O 27%", "motion": "stretches B–O antisymmetrically"}], "all_absorbing_lines_cm-1": [56, 70, 79, 100, 219, 284, 366, 602, 615, 634, 905, 1180, 1395], "their_relative_intensities": [1, 0, 1, 3, 1, 3, 5, 3, 1, 4, 2, 28, 100]}, "structure": {"cell": {"a": 10.316, "b": 6.307, "c": 5.518}, "sites": [["Ag", "8g", 0.2232, 0.072, 0.25], ["B", "4c", 0, 0.6919, 0.25], ["O", "8g", 0.1169, 0.7857, 0.25], ["F", "4c", 0, 0.4723, 0.25]], "relaxed_in": "r²SCAN", "starting_structure": "a calculated one from the Alexandria database"}, "ground_state": {"method": "r²SCAN", "program": "dft", "energy_above_hull_meV_per_atom": 89, "magnetic_order": "none"}, "notes_on_the_results": {"notes": ["The Born charges, as means over directions and each element's atoms, are 1.10 for Ag, 2.27 for B, −1.71 for O and −1.04 for F.", "The lowest vibration at Γ, at 3i cm⁻¹, is too near zero to tell whether the crystal would distort."]}, "run_times": {"this_property": ["r²SCAN DFPT Γ-point phonons, permittivity and Born charges with their ground state (12 atoms, 96 k-points, 384-point k-mesh for the field's response in a reduced basis): 6.7 min on 16 vCPUs (AMD EPYC)."]}}